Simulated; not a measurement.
{"formula": "Ti3O5", "space_group": "P2/c", "property": "surface energy and band edges", "of": {"face": "(1 0 -1)", "termination": "half a plane of O, with half a plane of Ti at 0.33 Å, half a plane of O at 0.75 Å and O at 1.39 Å beneath it as cut"}, "method": {"name": "r²SCAN+U (U = 1.4 eV on Ti) on a slab", "program": "dft"}, "notes": ["The cut isn't flat, but goes round some atoms.", "The cut breaks 18.9 Ti–O (2.03 to 2.18 Å) bonds per nm², for the two new faces together.", "In the slab, the orbitals that have a U started from the crystal's own filling. The free atoms were slightly shaken. The outer ions' other fillings weren't searched, and one may lie lower.", "The slab is bare and stoichiometric. A learned potential (PET-OMat) chose its cut and starting positions, from which r²SCAN+U relaxed it.", "The remaining notes are on the crystal's structure and ground state.", "r²SCAN+U can choose the wrong magnetic order, or give one to a crystal that really has none.", "A U can give moments to a compound with one d electron that really has none, as it does the metal SrVO₃, and VO₂, whose ions really pair."], "caution": "Some of these results are doubtful; see the notes after them.", "values": {"surface_energy_J_per_m2": null, "ionisation_energy_eV": null, "electron_affinity_eV": null}, "structure": {"cell": {"a": 7.153, "b": 5.14, "c": 10.041, "beta": 108.79}, "sites": [["Ti", "4g", 0.1577, 0.2355, 0.3833], ["Ti", "4g", 0.2519, 0.2498, 0.7544], ["Ti", "4g", 0.3424, 0.2535, 0.1193], ["O", "2e", 0, 0.9426, 0.25], ["O", "2f", 0.5, 0.5398, 0.25], ["O", "4g", 0.1231, 0.3973, 0.1758], ["O", "4g", 0.2195, 0.0819, 0.5667], ["O", "4g", 0.2851, 0.4054, 0.9464], ["O", "4g", 0.396, 0.092, 0.3345]], "relaxed_in": "r²SCAN+U (U = 1.4 eV on Ti)", "starting_structure": "a measured one from the Crystallography Open Database", "slab": {"atoms": 64, "thickness_A": 13.2, "surface_cell": {"a": 5.14, "b": 10.28, "gamma": 90.0}}}, "ground_state": {"method": "r²SCAN+U", "program": "dft", "energy_above_hull_meV_per_atom": 0, "magnetic_order": "antiferromagnetic"}, "notes_on_the_results": {"notes": ["Those differ slightly, which adds to the error of any difference between the runs, and can by itself fail a check.", "The slab, or the cell that it's set against, may not have kept the crystal's state of spins and orbitals. So its figures are unreliable, and none is given as a value.", "The remaining notes are on the crystal's structure and ground state.", "Against the structure on which the magnetic orders were first compared, the lowest one's relaxation shifts atoms by up to 0.05 Å."], "on_the_method": {"known_error": "None applies, since it gives no value."}}, "run_times": {"this_property": ["The learned potential PET-OMat, first guess at the structure, which DFT may not use (32 atoms): 13 s on 4 vCPUs (AMD EPYC).", "The learned potential PET-OMat, screening and relaxations of candidate slabs, 4 runs: from 81 s (at most 96 atoms, 1 face) to 9.7 min (at most 200 atoms, 4 faces) on 16 vCPUs, summing to 21 min.", "r²SCAN+U single point, 16 runs (spin-polarised): from 43 s (32 atoms, 90 k-points) to 30 min (96 atoms, 24 k-points, cell with vacuum) on 16 vCPUs (AMD EPYC), summing to 63 min.", "r²SCAN+U relaxation in a fixed cell, 11 runs (spin-polarised): from 2.6 min (32 atoms, 96 k-points, 7 steps) to 11 min (64 atoms, 15 k-points, cell with vacuum, 9 steps) on 16 vCPUs (AMD EPYC), summing to 75 min.", "r²SCAN+U single point with band energies, 5 runs (spin-polarised): from 14 s (32 atoms, 24 k-points, bands at 1 k-point) to 6.4 min (96 atoms, 18 k-points, bands at 22 k-points, cell with vacuum) on 16 vCPUs (AMD EPYC), summing to 20 min.", "HSE06 single point with band energies (32 atoms, 24 k-points, bands at 5 k-points, spin-polarised): 3.5 min on 16 vCPUs (AMD EPYC).", "HSE06 single point, with its SCF unconverged, 4 runs (64 atoms, 8 k-points, spin-polarised, cell with vacuum): 15 to 46 min each on 16 vCPUs (AMD EPYC), summing to 1.9 h.", "r²SCAN+U single point (96 atoms, 18 k-points, spin-polarised, cell with vacuum): 59 min on 16 vCPUs (AMD EPYC).", "r²SCAN+U relaxation in a fixed cell, with its SCF unconverged (64 atoms, 15 k-points, spin-polarised, cell with vacuum): 21 min on 16 vCPUs (AMD EPYC).", "r²SCAN+U relaxation in a fixed cell (64 atoms, 15 k-points, spin-polarised, cell with vacuum, 15 steps): 2.9 h on 32 vCPUs (AMD EPYC).", "Together these used 192 vCPU-hours.", "These runs were for 6 cuts of its faces together."]}}